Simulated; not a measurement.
{"formula": "Rb3ThPu2Se6", "space_group": "C2/m", "property": "band gap", "method": {"name": "HSE06, without phonons or spin–orbit coupling", "program": "The DFT code, with its own PAW data", "known_error": "We have no test on such magnets, and in our tests on four magnetic dioxides of actinides HSE06 missed the measured gap by 0.3 eV on average."}, "notes": ["HSE06 with spin–orbit coupling isn't set up here for magnets.", "Spin–orbit coupling, which is left out, splits a partly filled f shell, and may change this gap markedly.", "The remaining notes are on the crystal's structure and ground state.", "A partly filled 5f shell has several states in r²SCAN, and a calculation can end in one that is up to 0.1 eV per atom above the lowest, with another gap and another ranking of the magnetic orders. In our tests, r²SCAN's volumes for metals with moments on plutonium ran from 6% too small to 10% too large.", "The ground state's moments on plutonium are the spins alone, without the orbital moments that spin–orbit coupling brings. The real moments on plutonium, and their order, may be quite different, and in many such metals they vanish.", "r²SCAN+rVV10 can give a metal moments that are too large, or that the real one lacks, and can choose the wrong order."], "caution": "The crystal's structure or ground state is in some doubt; see the notes after the results.", "values": {"band_gap_eV": 0.44, "gap_type": null, "least_direct_gap_eV": null, "band_gap_with_spin_orbit_eV": null}, "structure": {"cell": {"a": 7.515, "b": 13.071, "c": 8.274, "beta": 107.71}, "sites": [["Rb", "2a", 0, 0, 0], ["Rb", "4g", 0, 0.3309, 0], ["Th", "2d", 0, 0.5, 0.5], ["Pu", "4h", 0, 0.1665, 0.5], ["Se", "4i", 0.2394, 0, 0.7023], ["Se", "8j", 0.2307, 0.3366, 0.7019]], "relaxed_in": "r²SCAN+rVV10", "starting_structure": "a calculated one from the Alexandria database"}, "ground_state": {"method": "r²SCAN+rVV10", "program": "dft", "energy_above_hull_meV_per_atom": 0, "band_gap_eV": 0.0, "band_gap_with_spin_orbit_eV": 0.0, "magnetic_order": "ferromagnetic", "kind_of_order_is_decided_in_this_method": false}, "notes_on_the_results": {"notes": ["By itself the majority spin has a gap of 0.44 eV, and the minority spin one of 3.36.", "The band edges were sought over the whole zone, but the least direct gap wasn't.", "HSE06's state is the lowest that the DFT code found in a search among other orbitals, spin states and valences, in the ground state's cell and magnetic order.", "It lies 4.4 meV per atom below the state that HSE06 reaches without a search, which has no gap.", "Atoms of Pu whose moments are alike in size in r²SCAN+rVV10, at about 5.14 μB, have from 5.01 to 5.53 μB in it.", "Its electrons have less symmetry than the structure, which wasn't relaxed in that state.", "A distortion would probably widen the gap.", "The search can miss a lower state, and doesn't try orders of the charges or orbitals that need a larger cell.", "The gap is from a k-mesh of 36 points, and changes by under 1% on one of 96.", "The remaining notes are on the crystal's structure and ground state.", "The magnetic order is undecided, since the lowest states are too close to rank with confidence.", "The ground state's Fermi level lies less than 0.1 eV above a gap of about 0.4 eV, with 1 electron between them for every 12 atoms. DFT can miss strong correlation in the 5f bands of plutonium, so the real states at the Fermi level may be quite different."]}, "run_times": {"this_property": ["HSE06 single point (12 atoms, 36 k-points, spin-polarised): 4.2 min on 16 vCPUs (Intel Xeon).", "HSE06 search for a lower state of the electrons (12 atoms, 36 k-points, spin-polarised): 2.0 h on 16 vCPUs (Intel Xeon).", "HSE06 single point with a search for the band edges (12 atoms, 36 k-points, spin-polarised): 9.9 min on 16 vCPUs (Intel Xeon).", "HSE06 single point with a search for the band edges, on a denser k-mesh (12 atoms, 96 k-points, spin-polarised): 21 min on 16 vCPUs (Intel Xeon).", "Together these used 41 vCPU-hours."]}}